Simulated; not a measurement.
{"series": "A metal's adatom takes a ligand from the terrace and desorbs (the metal and its face: Nb on Nb(110); the atoms of that element that it already has: 3; its other ligands, which are O atoms: 0; the atoms of that element on the cell's terrace: 4)", "what_changes": "the element that it takes", "about": "These values are gathered from the members' own records, and the series may have further members that aren't given here. A pair of members is compared in the methods that have both. The methods disagree on it if two put it in opposite orders, each by more than any stated margin, and it's otherwise too close to tell if one is within that margin. Signs are counted likewise. A percentage is null where the mean size is within the margin. Agreement between methods doesn't show that they're right.", "quantities": [{"quantity": "the barrier to the ligand's uptake, from the lowest earlier minimum, in eV", "methods_and_checks": ["Plane-wave PAW DFT on slabs in the DFT code, with no zero-point terms. A learned potential proposed the structures, r²SCAN+rVV10 converged them, and any other method is a single point on those. This sort of step hasn't been checked against measurements. In a related check of 14 measured bonds of H, O, Cl and I atoms to metals, r²SCAN+rVV10 overbound by a mean 12% (28% in the four with a halogen), where RPBE erred by 5%. RPBE has no dispersion term, so can put a state that dispersion binds, as it does a large adsorbed molecule, far too high. The methods' agreement is therefore also counted without it. Each member's path starts from just one arrangement. So a difference of several tenths of an eV, or as much as a barrier itself, may only reflect the side from which the ligand comes, or a missed path."], "members": [{"member": "F", "note": "Its own record lists a doubt. It counts from a form of the surface 0.16 eV below the prepared one. The barrier's saddle is that of the approach across the terrace, with the new bond's atoms still 4.0 Å apart. The new bond forms over another saddle than the barrier's, which r²SCAN+rVV10 puts at +0.43 eV from the surface before the step.", "r²SCAN+rVV10": 0.5, "rev-vdW-DF2": 0.39, "RPBE": 0.4}, {"member": "Cl", "note": "Its own record lists a doubt. One of its adsorbed product's ligands still sits in a hollow of the terrace. The barrier's saddle is that of the approach across the terrace, with the new bond's atoms still 5.0 Å apart. The new bond forms over another saddle than the barrier's, which r²SCAN+rVV10 puts at +0.50 eV from the surface before the step.", "r²SCAN+rVV10": 0.72, "rev-vdW-DF2": 0.58, "RPBE": 0.51}, {"member": "Br", "note": "Another ligand's bond also changes on the way, so the path isn't that of this uptake alone. One of its adsorbed product's ligands still sits in a hollow of the terrace."}], "agreement": {"margin": 0.03, "all methods but RPBE": {"on_each_member's_sign": {"agree": 2, "disagree": 0}, "on_each_pair's_order": {"agree": 1, "disagree": 0}}, "all methods": {"on_each_member's_sign": {"agree": 2, "disagree": 0}, "on_each_pair's_order": {"agree": 1, "disagree": 0}}, "rev-vdW-DF2 against r²SCAN+rVV10": {"on_each_member's_sign": {"agree": 2, "disagree": 0}, "on_each_pair's_order": {"agree": 1, "disagree": 0}, "mean_difference": -0.125, "mean_absolute_difference_as_percent_of_the_mean_size": 20.5, "mean_absolute_difference_in_changes_between_members_as_percent_of_their_mean_size": 13.6}, "RPBE against r²SCAN+rVV10": {"on_each_member's_sign": {"agree": 2, "disagree": 0}, "on_each_pair's_order": {"agree": 1, "disagree": 0}, "mean_difference": -0.155, "mean_absolute_difference_as_percent_of_the_mean_size": 25.4, "mean_absolute_difference_in_changes_between_members_as_percent_of_their_mean_size": 50.0}}}, {"quantity": "the reaction energy of the ligand's uptake, to the lowest adsorbed product found, in eV", "methods_and_checks": ["Plane-wave PAW DFT on slabs in the DFT code, with no zero-point terms. A learned potential proposed the structures, r²SCAN+rVV10 converged them, and any other method is a single point on those. This sort of step hasn't been checked against measurements. In a related check of 14 measured bonds of H, O, Cl and I atoms to metals, r²SCAN+rVV10 overbound by a mean 12% (28% in the four with a halogen), where RPBE erred by 5%. RPBE has no dispersion term, so can put a state that dispersion binds, as it does a large adsorbed molecule, far too high. The methods' agreement is therefore also counted without it."], "members": [{"member": "F", "note": "Its own record lists a doubt. It counts from a form of the surface 0.16 eV below the prepared one.", "r²SCAN+rVV10": 0.05, "rev-vdW-DF2": -0.06, "RPBE": -0.1}, {"member": "Cl", "note": "Its own record lists a doubt. One of its adsorbed product's ligands still sits in a hollow of the terrace.", "r²SCAN+rVV10": 0.19, "rev-vdW-DF2": 0.16, "RPBE": 0.19}, {"member": "Br", "note": "Its own record lists a doubt. One of its adsorbed product's ligands still sits in a hollow of the terrace.", "r²SCAN+rVV10": 0.12, "rev-vdW-DF2": 0.09, "RPBE": 0.08}], "agreement": {"margin": 0.03, "all methods but RPBE": {"on_each_member's_sign": {"agree": 2, "disagree": 1}, "on_each_pair's_order": {"agree": 3, "disagree": 0}}, "all methods": {"on_each_member's_sign": {"agree": 2, "disagree": 1}, "on_each_pair's_order": {"agree": 3, "disagree": 0}}, "rev-vdW-DF2 against r²SCAN+rVV10": {"on_each_member's_sign": {"agree": 2, "disagree": 1}, "on_each_pair's_order": {"agree": 3, "disagree": 0}, "mean_difference": -0.0567, "mean_absolute_difference_as_percent_of_the_mean_size": 47.2, "mean_absolute_difference_in_changes_between_members_as_percent_of_their_mean_size": 57.1}, "RPBE against r²SCAN+rVV10": {"on_each_member's_sign": {"agree": 2, "disagree": 1}, "on_each_pair's_order": {"agree": 3, "disagree": 0}, "mean_difference": -0.0633, "mean_absolute_difference_as_percent_of_the_mean_size": 52.8, "mean_absolute_difference_in_changes_between_members_as_percent_of_their_mean_size": 107.1}}}, {"quantity": "the desorption energy of the lowest adsorbed product found, in eV", "methods_and_checks": ["Plane-wave PAW DFT on slabs in the DFT code, with no zero-point terms. A learned potential proposed the structures, r²SCAN+rVV10 converged them, and any other method is a single point on those. This sort of step hasn't been checked against measurements. In a related check of 14 measured bonds of H, O, Cl and I atoms to metals, r²SCAN+rVV10 overbound by a mean 12% (28% in the four with a halogen), where RPBE erred by 5%. RPBE has no dispersion term, so can put a state that dispersion binds, as it does a large adsorbed molecule, far too high. The methods' agreement is therefore also counted without it."], "members": [{"member": "F", "note": "Its own record lists a doubt.", "r²SCAN+rVV10": 3.87, "rev-vdW-DF2": 3.43, "RPBE": 2.02}, {"member": "Cl", "note": "Its own record lists a doubt. One of its adsorbed product's ligands still sits in a hollow of the terrace.", "r²SCAN+rVV10": 5.83, "rev-vdW-DF2": 5.23, "RPBE": 2.88}, {"member": "Br", "note": "Its own record lists a doubt. One of its adsorbed product's ligands still sits in a hollow of the terrace.", "r²SCAN+rVV10": 6.27, "rev-vdW-DF2": 5.66, "RPBE": 3.22}], "agreement": {"margin": 0.03, "all methods but RPBE": {"on_each_member's_sign": {"agree": 3, "disagree": 0}, "on_each_pair's_order": {"agree": 3, "disagree": 0}}, "all methods": {"on_each_member's_sign": {"agree": 3, "disagree": 0}, "on_each_pair's_order": {"agree": 3, "disagree": 0}}, "rev-vdW-DF2 against r²SCAN+rVV10": {"on_each_member's_sign": {"agree": 3, "disagree": 0}, "on_each_pair's_order": {"agree": 3, "disagree": 0}, "mean_difference": -0.55, "mean_absolute_difference_as_percent_of_the_mean_size": 10.3, "mean_absolute_difference_in_changes_between_members_as_percent_of_their_mean_size": 7.1}, "RPBE against r²SCAN+rVV10": {"on_each_member's_sign": {"agree": 3, "disagree": 0}, "on_each_pair's_order": {"agree": 3, "disagree": 0}, "mean_difference": -2.62, "mean_absolute_difference_as_percent_of_the_mean_size": 49.2, "mean_absolute_difference_in_changes_between_members_as_percent_of_their_mean_size": 50.0}}}, {"quantity": "the reaction energy, to the product in the gas, in eV", "methods_and_checks": ["Plane-wave PAW DFT on slabs in the DFT code, with no zero-point terms. A learned potential proposed the structures, r²SCAN+rVV10 converged them, and any other method is a single point on those. This sort of step hasn't been checked against measurements. In a related check of 14 measured bonds of H, O, Cl and I atoms to metals, r²SCAN+rVV10 overbound by a mean 12% (28% in the four with a halogen), where RPBE erred by 5%. RPBE has no dispersion term, so can put a state that dispersion binds, as it does a large adsorbed molecule, far too high. The methods' agreement is therefore also counted without it."], "members": [{"member": "F", "note": "Its own record lists a doubt. It counts from a form of the surface 0.16 eV below the prepared one.", "r²SCAN+rVV10": 3.92, "rev-vdW-DF2": 3.37, "RPBE": 1.92}, {"member": "Cl", "note": "Its own record lists a doubt. One of its adsorbed product's ligands still sits in a hollow of the terrace.", "r²SCAN+rVV10": 6.02, "rev-vdW-DF2": 5.39, "RPBE": 3.07}, {"member": "Br", "note": "Its own record lists a doubt. One of its adsorbed product's ligands still sits in a hollow of the terrace.", "r²SCAN+rVV10": 6.38, "rev-vdW-DF2": 5.75, "RPBE": 3.3}], "agreement": {"margin": 0.03, "all methods but RPBE": {"on_each_member's_sign": {"agree": 3, "disagree": 0}, "on_each_pair's_order": {"agree": 3, "disagree": 0}}, "all methods": {"on_each_member's_sign": {"agree": 3, "disagree": 0}, "on_each_pair's_order": {"agree": 3, "disagree": 0}}, "rev-vdW-DF2 against r²SCAN+rVV10": {"on_each_member's_sign": {"agree": 3, "disagree": 0}, "on_each_pair's_order": {"agree": 3, "disagree": 0}, "mean_difference": -0.603, "mean_absolute_difference_as_percent_of_the_mean_size": 11.1, "mean_absolute_difference_in_changes_between_members_as_percent_of_their_mean_size": 3.3}, "RPBE against r²SCAN+rVV10": {"on_each_member's_sign": {"agree": 3, "disagree": 0}, "on_each_pair's_order": {"agree": 3, "disagree": 0}, "mean_difference": -2.68, "mean_absolute_difference_as_percent_of_the_mean_size": 49.2, "mean_absolute_difference_in_changes_between_members_as_percent_of_their_mean_size": 43.9}}}]}